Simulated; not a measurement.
{"formula": "Y4PdPt5", "space_group": "C2/m", "property": "relaxed structure and formation energy", "method": {"name": "r²SCAN", "program": "our DFT code", "known_error": "On alloys and other crystals with few anions or none in our tests, it missed measured formation enthalpies by 0.05 eV per atom and volumes by 1.5% on average. Its competing phases and elements may have used any of our builds. Put on one zero, their energies agreed within 0.13 meV per atom in nine of ten, but about one magnetic run in fifty ended in another state."}, "notes": ["A learned potential took the relaxation's first steps, and DFT finished it. No distortion of lower symmetry was looked for, except any that an order of spins or orbitals brings, so the crystal may be unstable against one.", "The values with spin–orbit coupling rest on a further run, with no atom moved. All the others leave it out. In our tests on six compounds, our DFT code and VASP differed by 0.01 eV per atom on average in the coupling's effect on the formation energy.", "The hull is built from a list of measured and predicted phases of these elements, in the same method. Most of those were relaxed by a learned potential and then loosely by DFT, which in a few left the potential's cell as it was.", "In our tests the cohesive energies of 22 transition metals missed by 0.4 eV per atom on average, and a compound carries its elements' errors in proportion.", "The states at the Fermi level are averaged over about 0.1 eV.", "A label such as Y1 counts that element's sites, in the structure's order.", "The formation energy is relative to hcp Y (ferromagnetic in r²SCAN, unlike the real metal; the moments lower that metal by about 40 meV per Y atom), fcc Pd (ferromagnetic in r²SCAN, unlike the real metal; the moments lower that metal by about 10 meV per Pd atom) and fcc Pt.", "Our list of phases has no other structure of this formula, so none was compared."], "structure": {"cell": {"a": 16.773, "b": 4.389, "c": 5.607, "beta": 98.52}, "sites": [["Y", "4i", 0.1708, 0, 0.3274], ["Y", "4i", 0.3901, 0, 0.2045], ["Pd", "2a", 0, 0, 0], ["Pt", "2c", 0, 0, 0.5], ["Pt", "4i", 0.2317, 0, 0.8408], ["Pt", "4i", 0.4397, 0, 0.7266]], "relaxed_in": "r²SCAN", "before_relaxation": {"source": "a calculated one from the Alexandria database", "space_group": "C2/m", "cell": {"a": 16.797, "b": 4.435, "c": 5.641, "beta": 98.77}, "sites": [["Y", "4i", 0.1711, 0, 0.327], ["Y", "4i", 0.3899, 0, 0.2045], ["Pd", "2a", 0, 0, 0], ["Pt", "2c", 0, 0, 0.5], ["Pt", "4i", 0.2321, 0, 0.8406], ["Pt", "4i", 0.439, 0, 0.726]]}}, "values": {"formation_energy_eV_per_atom": -1.231, "energy_above_hull_meV_per_atom": 6, "cohesive_energy_eV_per_atom": 6.13, "band_gap_eV": 0.0, "states_at_fermi_level_per_eV_per_atom": 0.5, "unenhanced_sommerfeld_coefficient_mJ_per_K2_per_mol_of_atoms": 1.17, "density_g_per_cm3": 11.69, "volume_Å3_per_atom": 20.41, "magnetic_order": "none", "formation_energy_with_spin_orbit_eV_per_atom": -1.196, "band_gap_with_spin_orbit_eV": 0.0, "states_at_fermi_level_with_spin_orbit_per_eV_per_atom": 0.55, "dimensions_of_bonding": 3, "is_polar": false, "nearest_neighbours_Å": {"Pd–Pt": 2.78, "Pt–Pt": 2.8, "Y–Pt": 2.82}, "neighbours": {"Y1": "7 Pt at 2.86 to 3.16 Å, 1 Pd at 3.17 Å and 7 Y at 3.68 to 3.84 Å", "Y2": "8 Pt at 2.82 to 3.17 Å, 2 Pd at 3.19 Å and 4 Y (2 at 3.68 and 2 at 3.72 Å)", "Pd": "6 Pt (4 at 2.78 and 2 at 2.80 Å) and 6 Y (2 at 3.17 and 4 at 3.19 Å)", "Pt1": "4 Pt at 2.80 Å, 2 Pd at 2.80 Å and 6 Y (2 at 3.16 and 4 at 3.17 Å)", "Pt2": "2 Pt at 2.84 Å and 7 Y at 2.91 to 3.10 Å", "Pt3": "2 Pd at 2.78 Å, 2 Pt at 2.80 Å and 5 Y (1 at 2.82, 2 at 2.86 and 2 at 2.92 Å)"}, "lowest_mixture_of_other_formulas": [{"formula": "Y3Pt4", "space_group": "R-3", "share_of_atoms": 0.817, "formation_energy_eV_per_atom": -1.296, "structure_is_by_analogy": true}, {"formula": "YPd3", "space_group": "Pm-3m", "share_of_atoms": 0.133, "formation_energy_eV_per_atom": -0.883, "structure_is_from": "the Materials Project"}, {"formula": "YPt2", "space_group": "Cmcm", "share_of_atoms": 0.05, "formation_energy_eV_per_atom": -1.216, "structure_is_from": "our own calculations"}], "energy_above_that_mixture_meV_per_atom": 6}, "notes_on_the_results": {"notes": ["The YPt₂ in the mixture lies 45 meV per atom below a measured form, which is in space group Fd-3m (COD 2310882).", "The relaxed crystal is itself among the listed phases, one from Alexandria.", "No lower state came from starting with parallel spins."]}, "run_times": {"relaxation_and_ground_state": ["The learned potential PET-MAD, first guess at the structure, which DFT may not use (10 atoms): 12 s on 4 vCPUs (AMD EPYC).", "Our DFT code, r²SCAN single point, 2 runs (10 atoms): 14 s (48 k-points, spin-polarised) and 16 s (196 k-points, light settings) on 4 vCPUs (AMD EPYC).", "Our DFT code, r²SCAN single point, 3 runs (10 atoms): from 11 s (196 k-points, spin-polarised, light settings) to 14 s (480 k-points) on 16 vCPUs (AMD EPYC), summing to 38 s.", "Our DFT code, r²SCAN relaxation (10 atoms, 196 k-points, 5 steps): 13 s on 16 vCPUs (AMD EPYC).", "Our DFT code, r²SCAN single point with band energies (10 atoms, 240 k-points, bands at 294 k-points): 15 s on 16 vCPUs (AMD EPYC).", "Our DFT code, r²SCAN single point with density of states (10 atoms, 100 k-points, 800-point k-mesh for the density of states): 14 s on 16 vCPUs (AMD EPYC).", "Our DFT code, r²SCAN+SOC single point with density of states (10 atoms, 100 k-points, 800-point k-mesh for the density of states): 39 s on 16 vCPUs (AMD EPYC).", "Together these used 35 vCPU-minutes."]}}